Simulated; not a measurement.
{"formula": "Ba3MnTa4O15", "space_group": "P4/mbm", "property": "magnetic ordering temperature, exchange couplings and magnons", "method": {"name": "r²SCAN linear response, with a classical Monte Carlo", "program": "The DFT code and UppASD 6.0.2"}, "notes": ["The spins are turned slightly, with all the electrons free to relax, and the energy is mapped on E = −Σ J e·e over pairs of unit vectors, so a positive J favours parallel spins.", "The magnons are from linear spin-wave theory without anisotropy.", "The response leaves out the U with which the crystal was relaxed.", "The Curie–Weiss temperature is much rougher than an ordering temperature, and can have the wrong sign where couplings compete.", "A coupling's neighbours are the number of such pairs that an atom of its first site has, on average.", "With the same couplings, quantum spins S would have mean-field and Curie–Weiss temperatures (S + 1)/S times as large as these classical ones.", "The values leave out spin–orbit coupling.", "The remaining notes are on the crystal's structure and ground state.", "In our tests on oxides, the gap in r²SCAN with a U missed measured ones by 0.5 eV on average, and was about as often too wide as too narrow.", "r²SCAN+U can choose the wrong magnetic order, or give one to a crystal that really has none."], "caution": "Some of these results are doubtful; see the notes after them.", "values": {"neel_temperature_K": null, "mean_field_temperature_K": 195, "curie_weiss_temperature_K": -205, "model_keeps_the_order": true, "magnon_bandwidth_meV": 33, "fastest_magnon_speed_km_per_s": 20, "slowest_magnon_speed_km_per_s": 1.6, "mean_spins_with_what_they_induce_μB": {"Mn": 2.95}, "chief_couplings": [{"pair": "Mn–Mn", "distance_Å": 3.95, "neighbours": 2, "spins": "opposed", "J_meV": -25.7}, {"pair": "Mn–Mn", "distance_Å": 7.9, "neighbours": 2, "spins": "parallel", "J_meV": -0.7}, {"pair": "Mn–Mn", "distance_Å": 8.84, "neighbours": 4, "spins": "opposed", "J_meV": -0.04}]}, "structure": {"cell": {"a": 12.502, "c": 3.948}, "sites": [["Ba", "2a", 0, 0, 0], ["Ba", "4g", 0.1599, 0.6599, 0], ["Mn", "2c", 0, 0.5, 0.5], ["Ta", "8j", 0.0736, 0.2184, 0.5], ["O", "2d", 0, 0.5, 0], ["O", "4h", 0.2808, 0.7808, 0.5], ["O", "8i", 0.0763, 0.2081, 0], ["O", "8j", 0.004, 0.6506, 0.5], ["O", "8j", 0.0683, 0.8569, 0.5]], "relaxed_in": "r²SCAN+U (U = 1.7 eV on Mn)", "starting_structure": "a calculated one from the Open Quantum Materials Database"}, "ground_state": {"method": "r²SCAN+U", "program": "dft", "energy_above_hull_meV_per_atom": 24, "magnetic_order": "antiferromagnetic"}, "notes_on_the_results": {"notes": ["In this calculation it is an insulator.", "All of one atom's couplings add up to: Mn +50.4 meV. In such a sum each counts as positive where it favours this order. The model fades them out between 7 and 14 Å, and each sum is of the faded ones, though the chief couplings are given whole. In the model, parallel spins lie 52 meV per spin above this order, with the structure held.", "In the model this order is stable against every small turn, so no spiral, canting or other order lies lower.", "In a classical Monte Carlo (UppASD) it orders at 14 K, against 195 K in mean field. Its couplings of over a twentieth of the strongest join the spins only into chains. The Monte Carlo's figure then rests on what little holds the order together, and on the shape of the sample that was simulated, so it isn't given as a value. Whether and where the real crystal orders would also depend on quantum fluctuations and on the anisotropy, which is left out.", "The response is on a k-mesh of 16 points, with a smearing of 0.05 eV.", "For Cr, Mn, Fe and Ni, r²SCAN's couplings are usually too strong (judging by Alaei et al., arXiv:2504.15764). Classical spins order too low, which partly hides that in the temperature."]}, "run_times": {"this_property": ["r²SCAN single point (92 atoms, 16 k-points, spin-polarised, light settings): 23 s on 16 vCPUs (AMD EPYC).", "r²SCAN single point with exchange couplings (92 atoms, 16 k-points, spin-polarised): 28 min on 16 vCPUs (Intel Xeon).", "UppASD, classical Heisenberg Monte Carlo temperature scan with the model's ground state and spin waves (4 spins and 76 couplings per cell, supercells of some thousands of spins): 2.0 min on 2 vCPUs (AMD EPYC).", "Together these used 7.6 vCPU-hours."]}}